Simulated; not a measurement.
{"formula": "Ag2HgSnSe2S2", "space_group": "C2", "property": "surface energy and band edges", "of": {"face": "(1 0 0)", "termination": "Ag, with Se at 1.36 Å beneath it as cut"}, "method": {"name": "r²SCAN+rVV10 on a slab, with HSE06 for the band edges that are marked so", "program": "dft", "known_error": "In our tests on ten faces, ionisation energies were on average 0.4 eV off in HSE06 and 0.8 in r²SCAN, and up to 1.1 and 1.7 too low (MgO), and seven faces' affinities 0.3 and 0.4 eV off on average, and up to 0.9 and 1.2; the surface energy is untested."}, "notes": ["The cut parts a slightly buckled plane of atoms, and a face that ends in the whole plane can have very different values.", "The cut breaks 5.9 Ag–S (2.48 Å) and 5.9 Ag–Se (2.70 Å) bonds per nm², for the two new faces together.", "The slab is bare and stoichiometric. A learned potential (PET-OMat) chose its cut and starting positions, from which r²SCAN+rVV10 relaxed it, with its middle held. A reconstruction may have been missed.", "The remaining notes are on the crystal's structure and ground state.", "The ground state's two gaps alone don't show whether spin–orbit coupling has inverted the bands.", "r²SCAN+rVV10 puts Cu's and Ag's filled d levels too high, so such a compound's gap is typically 0.6 to 1.1 eV too narrow, and can close."], "caution": "Some of these results are doubtful; see the notes after them.", "structure": {"cell": {"a": 13.379, "b": 5.81, "c": 5.873, "beta": 115.6}, "sites": [["Ag", "4c", 0.2463, 0, 0.2898], ["Hg", "2a", 0, 0.5577, 0], ["Sn", "2b", 0, 0.0416, 0.5], ["Se", "4c", 0.1335, 0.7855, 0.8565], ["S", "4c", 0.1155, 0.2673, 0.3618]], "relaxed_in": "r²SCAN+rVV10", "starting_structure": "a calculated one from the Open Quantum Materials Database", "slab": {"atoms": 32, "thickness_A": 24.1, "surface_cell": {"a": 5.81, "b": 5.87, "gamma": 90.0}}}, "values": {"surface_energy_J_per_m2": 0.35, "ionisation_energy_eV": 5.27, "electron_affinity_eV": 5.07, "ionisation_energy_hse06_eV": 5.59, "electron_affinity_hse06_eV": 4.84, "gap_at_face_eV": 0.2, "tensile_surface_stress_averaged_over_directions_N_per_m": 0.2, "outer_atoms_move_out_from_slab_middle_A": {"Ag": -1.22}}, "ground_state": {"method": "r²SCAN+rVV10", "program": "dft", "energy_above_hull_meV_per_atom": 29, "magnetic_order": "none"}, "notes_on_the_results": {"notes": ["Relaxing moves Ag atoms by up to 1.3 Å, so the values are of a face that has rearranged, and may no longer end as it was cut.", "The values leave out spin–orbit coupling, which takes the crystal's gap from 0.20 to 0.18 eV, and can move both band edges. If it inverts the bands, the real face may have states that cross the gap."]}, "run_times": {"this_property": ["The learned potential PET-OMat, first guess at the structure, which DFT may not use (8 atoms): 11 s on 4 vCPUs (AMD EPYC).", "The learned potential PET-OMat, screening and relaxations of candidate slabs, 3 runs (at most 128 atoms): from 82 s (1 face) to 5.4 min (15 faces) on 16 vCPUs (AMD EPYC), summing to 8.2 min.", "r²SCAN+rVV10 relaxation in a fixed cell, 7 runs (cell with vacuum): from 40 s (32 atoms, 16 k-points, 5 steps) to 2.9 min (64 atoms, 12 k-points, 7 steps) on 16 vCPUs, summing to 11 min.", "r²SCAN+rVV10 single point, 18 runs: from 19 s (16 atoms, 105 k-points) to 4.0 min (64 atoms, 40 k-points, cell with vacuum) on 16 vCPUs, summing to 23 min.", "r²SCAN+rVV10 single point, 2 runs: 28 s (24 atoms, 9 k-points, cell with vacuum) and 32 s (8 atoms, 150 k-points) on 4 vCPUs (AMD EPYC).", "r²SCAN+rVV10 single point with band energies, 2 runs (cell with vacuum): 67 s (32 atoms, 25 k-points, bands at 28 k-points) and 3.0 min (64 atoms, 12 k-points, bands at 17 k-points) on 16 vCPUs.", "r²SCAN+rVV10 single point with band energies, 2 runs (8 atoms, bands at 1 k-point): 14 s (75 k-points) and 19 s (5×5×5 k-mesh) on 4 vCPUs (AMD EPYC).", "HSE06 single point with band energies, 2 runs (8 atoms, 75 k-points): 34 s (bands at 1 k-point) and 36 s (bands at 5 k-points) on 16 vCPUs (AMD EPYC).", "HSE06 single point, 2 runs: 72 s (8 atoms, 75 k-points) and 8.8 min (24 atoms, 9 k-points, cell with vacuum) on 16 vCPUs (AMD EPYC).", "HSE06 single point (48 atoms, 6 k-points, cell with vacuum): 26 min on 32 vCPUs (AMD EPYC).", "Together these used 29 vCPU-hours.", "These runs were for 5 cuts of its faces together."]}}